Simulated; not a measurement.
{"formula": "BaSO4", "space_group": "Pnma", "property": "point defect", "of": {"defect": "Y on Ba's site"}, "method": {"name": "HSE06 supercell at one k-point, with the atoms held where r²SCAN left them after a search in PBEsol, and corrected for its size", "program": "VASP 6.6.1, with our DFT code for the band gap and the permittivities, and pydefect 0.10.1 for the correction", "known_error": "Twenty donors' levels were 0.13 eV from measured ones on average, but the eight deeper than 0.1 eV were 0.3 off and the worst 1.2."}, "notes": ["Charges from +1 to −3 were calculated, in a supercell of 96 atoms whose images lie 11.4 Å apart. There, at one mean-value k-point, away from Γ, VASP relaxed 22 defect structures with PBEsol, and then, with r²SCAN, the best at each charge that the defect held. A relaxation stops, often at its first step in the second functional, once it is predicted to gain under 4 meV more in the first or 8 meV in the second, and that gain is counted. One that runs out of steps may have up to 50 meV left. The size correction (after Kumagai and Oba) uses a static permittivity of 8.5 to 16.0 by axis.", "This Y has its usual valence at a charge of +1, so at −1 and −3 the last electrons may be trapped on the host's atoms beside it. Only the nearest neighbours are listed, so longer bonds may be left out.", "The remaining notes are on the crystal's structure and ground state.", "The gap in r²SCAN is typically 20 to 30% too narrow, by our tests."], "caution": "Some of these results are doubtful; see the notes after them.", "structure": {"cell": {"a": 8.905, "b": 5.454, "c": 7.177}, "sites": [["Ba", "4c", 0.1845, 0.25, 0.1578], ["S", "4c", 0.0635, 0.25, 0.6906], ["O", "4c", 0.1851, 0.25, 0.5502], ["O", "4c", 0.4135, 0.25, 0.8941], ["O", "8d", 0.0807, 0.0291, 0.8115]], "relaxed_in": "r²SCAN", "starting_structure": "a measured one from the Crystallography Open Database"}, "values": {"host_band_gap_eV": 8.12, "stable_charges": [1, -1, -3], "transition_levels": [{"charges": "+1/-1", "above_valence_band_eV": 5.06, "below_conduction_band_eV": 3.06}, {"charges": "-1/-3", "above_valence_band_eV": 5.99, "below_conduction_band_eV": 2.13}]}, "ground_state": {"method": "r²SCAN", "program": "our DFT code", "energy_above_hull_meV_per_atom": 0, "magnetic_order": "none"}, "notes_on_the_results": {"notes": ["VASP then ran HSE06 on five of the defect's structures and on the perfect cell, with the atoms held. Those are the states that were stable in r²SCAN or might become so, and the hybrid hasn't tested any other charge. The valence-band top is the perfect cell's highest level, moved by r²SCAN's step from its k-point to the true top, and the gap of 8.1 eV is HSE06's by our DFT code.", "As the Fermi level rises through the gap, the defect's charge goes from +1 to −1, then −3. (+1/−1) lies 5.06 eV above the valence-band top and 3.06 eV below the conduction-band bottom. It takes more than one electron at once (negative U), and there the charge 0 lies 1.56 eV higher. (−1/−3) lies 5.99 eV above the valence-band top and 2.13 eV below the conduction-band bottom. It takes more than one electron at once (negative U), and there the charge −2 lies 1.18 eV higher.", "Counting from the valence-band top, the study from r²SCAN's energies, in the same gap, has (+1/−1) at 4.90 eV; (−1/−3) at 5.92 eV.", "At a charge of +1, it has 9 O at 2.39 to 3.35 Å, where Ba had 12 O at 2.78 to 3.33 Å (of which 3 O are now 3.33 to 3.75 Å away), and lies 0.3 Å off the site. At a charge of −1, it has 7 O at 1.95 to 2.90 Å, where Ba had 12 O at 2.78 to 3.33 Å (of which 5 O are now 3.13 to 3.85 Å away), and lies 0.5 Å off the site, and one O atom has moved 1.2 Å off its site. At a charge of −3, it has 6 O at 2.03 to 2.96 Å, where Ba had 12 O at 2.78 to 3.33 Å (of which 6 O are now 3.33 to 4.51 Å away), and lies 1.3 Å off the site, and 4 O atoms have moved 0.8 to 1.0 Å off their sites.", "At a charge of −1, HSE06 leaves a force of 0.8 eV/Å, net of any in the perfect cell, on an atom, so that state might gain up to some tenths of an eV by relaxing.", "At a charge of −3 at least one starting structure didn't settle, or rearranged the whole cell, and is left out.", "In the study in r²SCAN, the last electron at a charge of −3 is bound hardly more deeply, if at all, than one that traps itself in the perfect crystal, which gains 2.20 eV with its self-interaction avoided. So it may belong or pass to the host, and that charge may not be stable. HSE06 often makes so wide a gap too narrow, by a few tenths of an eV or, in the widest, by over 2 eV, so levels may lie further from one edge or both than is given, and one just inside the true gap may be missed.", "The remaining notes are on the crystal's structure and ground state.", "Learned potentials relaxed some other structures of this formula and put them higher, and DFT didn't calculate them, so one may still be lower."]}, "run_times": {"this_property": ["Our DFT code, r²SCAN single point (24 atoms, 36 k-points): 12 s on 4 vCPUs (AMD EPYC).", "Our DFT code, HSE06 single point with band energies (24 atoms, 16 k-points, bands at 2 k-points): 74 s on 16 vCPUs (AMD EPYC).", "Our DFT code, r²SCAN single point with band energies (24 atoms, 64 k-points, bands at 4 k-points): 21 s on 4 vCPUs (AMD EPYC).", "Our DFT code, r²SCAN DFPT Γ-point phonons, permittivity and Born charges with their ground state (24 atoms, 36 k-points, further k-points of its own for the field's response): 50 s on 16 vCPUs (AMD EPYC).", "pydefect, finite-size charge corrections, 26 runs: 2 to 6 s each on 4 vCPUs, summing to 67 s.", "Its runs, timed or not, include those on the perfect crystal, and the semilocal search for the defect's structures."]}}